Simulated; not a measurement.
{"formula": "BaLa2ZnO5", "space_group": "I4/mcm", "property": "phonon spectrum", "method": {"name": "harmonic phonons by finite displacements in r²SCAN", "program": "The DFT code for the forces and phonopy 4.13 for the interpolation, with our own scripts for the force constants and sums", "known_error": "In our tests of r²SCAN on insulators without moments, the highest optical frequency at Γ, without any longitudinal shift, was typically 1.3% from the measured one (91 crystals) and the entropy at 298 K 1.2% (62), with nine in ten within about 6 and 4%, but one soft polar mode was 30% too low."}, "notes": ["The force constants are from frozen waves at 4 distinct wavevectors, on a superlattice that is at least 13 Å across.", "The LO–TO splitting is from Born charges and ε∞ found by perturbation theory with r²SCAN.", "The optical frequencies at Γ are without the shift of the longitudinal modes.", "The sums over the modes are given whether or not the crystal survives to each temperature, and leave out anharmonicity and thermal expansion.", "An instability between the calculated wavevectors could be missed, as could a weak one to a uniform strain.", "The Debye temperature is that of a Debye spectrum with the same mean frequency, and can lie far from the usual one, which rests on the sound waves.", "The dispersion's lines are in the reciprocal axes of the conventional cell, and run from Γ up to the wave that doubles the primitive cell. A point with * is interpolated, which is least sure for the lowest branches, and can make a real mode imaginary. At ζ = 0 the longitudinal modes have their shift for that direction.", "Wavevectors q are in the reciprocal axes of the conventional cell.", "The remaining notes are on the crystal's structure and ground state.", "The gap in r²SCAN is typically 20 to 30% too narrow, by our tests."], "structure": {"cell": {"a": 6.905, "c": 11.588}, "sites": [["Ba", "4a", 0, 0, 0.25], ["La", "8h", 0.1747, 0.6747, 0], ["Zn", "4b", 0, 0.5, 0.25], ["O", "4c", 0, 0, 0], ["O", "16l", 0.1452, 0.6452, 0.3661]], "relaxed_in": "r²SCAN", "starting_structure": "a measured one from the Crystallography Open Database"}, "values": {"has_imaginary_modes": false, "highest_frequency_cm-1": 649, "optical_frequencies_at_gamma_cm-1": [66, 66, 73, 80, 93, 93, 98, 98, 106, 111, 133, 133, 135, 143, 155, 155, 160, 164, 164, 164, 174, 188, 188, 194, 203, 203, 206, 206, 224, 242, 249, 250, 251, 277, 277, 278, 295, 295, 340, 351, 367, 367, 377, 466, 466, 532, 552, 552, 579, 602, 622], "highest_longitudinal_frequency_at_gamma_cm-1": 626, "frequencies_at_zone_boundary_cm-1": {"q = (1/2, 0, 1/2)": [62, 62, 68, 68, 90, 90, 92, 92, 104, 104, 111, 111, 123, 123, 129, 129, 140, 140, 148, 148, 170, 170, 174, 174, 193, 193, 204, 204, 212, 212, 215, 215, 242, 242, 252, 252, 286, 286, 304, 304, 346, 346, 357, 357, 389, 389, 466, 466, 546, 546, 576, 576, 628, 628], "q = (0, 0, 1)": [69, 69, 73, 74, 74, 77, 80, 80, 103, 107, 108, 111, 111, 133, 135, 135, 136, 136, 150, 160, 160, 166, 179, 179, 181, 181, 194, 201, 206, 217, 218, 239, 239, 267, 267, 273, 292, 294, 294, 312, 313, 314, 336, 387, 387, 388, 465, 465, 519, 546, 546, 618, 633, 649], "q = (1/2, 1/2, 0)": [70, 74, 74, 78, 79, 87, 93, 97, 97, 103, 103, 112, 113, 129, 130, 139, 148, 148, 150, 152, 153, 153, 176, 177, 182, 186, 200, 200, 210, 212, 223, 224, 227, 250, 252, 266, 282, 289, 292, 303, 321, 324, 374, 381, 383, 426, 466, 467, 526, 538, 542, 595, 609, 649]}, "dispersion_cm-1": {"(ζ, 0, 0)": {"ζ = 0": [0, 0, 0, 66, 66, 73, 80, 93, 94, 98, 98, 106, 111, 133, 135, 143, 146, 155, 155, 160, 164, 164, 174, 187, 188, 190, 194, 203, 203, 206, 224, 242, 249, 250, 251, 277, 277, 278, 283, 295, 340, 351, 361, 367, 377, 425, 466, 466, 532, 552, 579, 602, 606, 622], "ζ = 1/2*": [59, 59, 73, 76, 85, 86, 87, 97, 102, 108, 111, 115, 117, 123, 125, 134, 137, 140, 142, 150, 155, 170, 182, 184, 191, 192, 194, 209, 210, 214, 215, 224, 228, 235, 247, 281, 283, 297, 299, 305, 321, 349, 358, 365, 378, 409, 466, 467, 525, 561, 572, 585, 613, 638], "ζ = 1": [69, 69, 73, 74, 74, 77, 80, 80, 103, 107, 108, 111, 111, 133, 135, 135, 136, 136, 150, 160, 160, 166, 179, 179, 181, 181, 194, 201, 206, 217, 218, 239, 239, 267, 267, 273, 292, 294, 294, 312, 313, 314, 336, 387, 387, 388, 465, 465, 519, 546, 546, 618, 633, 649]}, "(ζ, ζ, 0)": {"ζ = 0": [0, 0, 0, 66, 66, 73, 80, 93, 94, 98, 98, 106, 111, 133, 135, 143, 146, 155, 155, 160, 164, 164, 174, 187, 188, 190, 194, 203, 203, 206, 224, 242, 249, 250, 251, 277, 277, 278, 283, 295, 340, 351, 361, 367, 377, 425, 466, 466, 532, 552, 579, 602, 606, 622], "ζ = 1/4*": [47, 48, 69, 75, 75, 78, 84, 89, 102, 104, 108, 112, 120, 125, 127, 132, 142, 150, 152, 153, 162, 169, 171, 176, 184, 193, 200, 202, 207, 208, 215, 223, 239, 250, 254, 268, 284, 287, 288, 314, 325, 347, 354, 373, 375, 430, 466, 466, 529, 548, 565, 597, 606, 637], "ζ = 1/2": [70, 74, 74, 78, 79, 87, 93, 97, 97, 103, 103, 112, 113, 129, 130, 139, 148, 148, 150, 152, 153, 153, 176, 177, 182, 186, 200, 200, 210, 212, 223, 224, 227, 250, 252, 266, 282, 289, 292, 303, 321, 324, 374, 381, 383, 426, 466, 467, 526, 538, 542, 595, 609, 649]}, "(0, 0, ζ)": {"ζ = 0": [0, 0, 0, 66, 66, 73, 80, 93, 93, 98, 98, 111, 126, 133, 133, 135, 143, 155, 155, 160, 164, 164, 164, 174, 188, 188, 203, 203, 206, 206, 221, 224, 242, 250, 251, 276, 277, 277, 295, 295, 340, 351, 367, 367, 374, 377, 466, 466, 552, 552, 579, 602, 622, 626], "ζ = 1/2*": [41, 41, 73, 74, 74, 75, 85, 87, 87, 104, 104, 109, 114, 126, 137, 137, 144, 144, 147, 158, 158, 165, 174, 180, 180, 185, 195, 195, 217, 224, 224, 227, 239, 262, 268, 270, 272, 272, 296, 296, 331, 343, 358, 376, 376, 382, 465, 465, 541, 550, 550, 619, 630, 634], "ζ = 1": [69, 69, 73, 74, 74, 77, 80, 80, 103, 107, 108, 111, 111, 133, 135, 135, 136, 136, 150, 160, 160, 166, 179, 179, 181, 181, 194, 201, 206, 217, 218, 239, 239, 267, 267, 273, 292, 294, 294, 312, 313, 314, 336, 387, 387, 388, 465, 465, 519, 546, 546, 618, 633, 649]}}, "density_of_states": {"bin_width_cm-1": 40, "percent_of_modes": [0, 8, 15, 14, 12, 12, 6, 7, 4, 5, 1, 4, 0, 5, 2, 3, 1]}, "mean_frequency_cm-1": 245, "mean_frequency_by_element_cm-1": {"Ba": 94, "La": 139, "Zn": 201, "O": 326}, "debye_temperature_of_the_mean_frequency_K": 470, "widest_gap_cm-1": 52, "branch_groups": [{"branches": 46, "range_cm-1": [0, 430], "kinetic_energy_percent": {"O": 49, "La": 26, "Ba": 13, "Zn": 12}}, {"branches": 2, "range_cm-1": [465, 467], "kinetic_energy_percent": {"O": 95}}, {"branches": 6, "range_cm-1": [519, 649], "kinetic_energy_percent": {"O": 95}}], "zero_point_energy_meV_per_atom": 45.6, "vibrational_free_energy_meV_per_atom": {"50 K": 45, "100 K": 42, "200 K": 28, "298 K": 3, "600 K": -111, "1000 K": -320}, "vibrational_entropy_J_per_K_mol_atoms": {"50 K": 2.5, "100 K": 8.5, "200 K": 19.5, "298 K": 27.6, "600 K": 43.7, "1000 K": 56.2}, "isochoric_heat_capacity_J_per_K_mol_atoms": {"50 K": 5.4, "100 K": 12.3, "200 K": 19.0, "298 K": 21.6, "600 K": 24.0, "1000 K": 24.6}, "isochoric_specific_heat_at_298_K_J_per_g_K": 0.348, "mean_on_site_force_constant_N_per_m": {"Ba": 86, "La": 197, "Zn": 195, "O": 123}, "rms_displacement_along_one_axis_at_298_K_Å": {"Ba": 0.091, "La": 0.071, "Zn": 0.074, "O": 0.101}, "rms_displacement_along_one_axis_at_0_K_Å": {"Ba": 0.038, "La": 0.033, "Zn": 0.04, "O": 0.064}, "rms_displacement_by_axis_at_298_K_Å": {"Ba": {"c": 0.086, "perpendicular to c": 0.093}, "La": {"c": 0.075, "perpendicular to c": 0.068}, "Zn": {"c": 0.061, "perpendicular to c": 0.08}, "O": {"c": 0.094, "perpendicular to c": 0.104}}}, "ground_state": {"method": "r²SCAN", "program": "dft", "energy_above_hull_meV_per_atom": 0, "magnetic_order": "none"}, "notes_on_the_results": {"notes": ["The zone's boundary is listed only where a wave doubles the cell. The softest mode there has 56% of its kinetic energy on Ba and 34% on La. Ba moves furthest."]}, "run_times": {"this_property": ["r²SCAN single point (18 atoms, 4×4×4 k-mesh): 16 s on 4 vCPUs (AMD EPYC).", "r²SCAN single point, 41 runs: from 8 s (18 atoms, 4×4×4 k-mesh) to 35 s (36 atoms, 32 k-points) on 16 vCPUs (AMD EPYC), summing to 15 min.", "r²SCAN DFPT permittivity and Born charges with their ground state (18 atoms, 32 k-points, further k-points of its own for the field's response): 14 s on 16 vCPUs (AMD EPYC).", "phonopy, phonon spectrum and thermal properties from given force constants (18 atoms): 3 s on 4 vCPUs (AMD EPYC).", "phonopy, phonon density of states from given force constants (18 atoms): 2 s on 4 vCPUs (AMD EPYC).", "phonopy, phonon dispersion from given force constants (18 atoms): 2 s on 4 vCPUs (AMD EPYC).", "Together these used 4.1 vCPU-hours."]}}